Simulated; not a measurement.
{"formula": "ZrSe3", "space_group": "P2_1/m", "property": "relaxed structure and ground state", "method": {"name": "revPBE", "program": "dft", "in_general": "The crystal is relaxed with density functional theory in a plane-wave PAW code, using revPBE, a GGA functional, with spin. DFT starts from a learned potential's guess (PET-MAD or PET-OMat) where that lies near the starting structure, and from the starting structure too where the guess goes far. A few collinear magnetic orders are tried wherever a moment survives, and the relaxation keeps the starting symmetry unless such an order lowers it. All this is at 0 K, for perfectly ordered crystals, without zero-point energy, spin–orbit coupling, a Hubbard U or long-range dispersion forces."}, "caution": "Some of these results are doubtful; see the notes after them.", "values": {"volume_Å3_per_atom": 32.3, "density_g_per_cm3": 4.22, "formation_energy_eV_per_atom": -1.018, "band_gap_eV": 0.68, "least_direct_gap_eV": 0.76, "magnetic_order": "none"}, "structure": {"cell": {"a": 5.562, "b": 3.805, "c": 12.209, "beta": 90.3}, "sites": [["Zr", "2e", 0.2486, 0.25, 0.3784], ["Se", "2e", -0.0339, 0.25, 0.7561], ["Se", "2e", 0.5398, 0.25, 0.7561], ["Se", "2e", 0.7495, 0.25, 0.458]], "relaxed_in": "revPBE", "starting_structure": "a measured one from the Crystallography Open Database", "before_relaxation": {"space_group": "P2_1/m", "cell": {"a": 5.41, "b": 3.77, "c": 9.45, "beta": 97.5}, "sites": [["Zr", "2e", 0.215, 0.25, 0.343], ["Se", "2e", 0.045, 0.25, 0.825], ["Se", "2e", 0.612, 0.25, 0.831], ["Se", "2e", 0.736, 0.25, 0.447]]}}, "measured": ["Measured at an unlisted temperature: a = 5.410 Å, b = 3.770 Å, c = 9.450 Å and β = 97.50° (Naturwissenschaften 45, 416, 1958; COD 1538873). The relaxed volume is 35.2% larger. In the measured cell, the relaxed fractional coordinates put the farthest atom 0.76 Å from its measured place."], "notes_on_the_results": {"notes": ["Relaxed ZrSe₃: space group P2_1/m, which is within 0.1 Å of space group Pmmn, 8 atoms in the primitive cell, 32.30 Å³ per atom, 4.22 g/cm³", "Neighbours: Zr has 8 Se (2 at 2.76, 4 at 2.78 and 2 at 2.95 Å). Se1 has 1 Se at 2.37 Å and 2 Zr at 2.78 Å. Se2 has 1 Se at 2.37 Å and 2 Zr at 2.78 Å. Se3 has 4 Zr (2 at 2.76 and 2 at 2.95 Å). The shortest Zr–Zr distance is 3.81 Å.", "The strongest bonds, judged by their lengths, form layers, and the shortest contact between those is Se–Se at 6.26 Å.", "DFT ends in this structure from a learned potential's guess, which lay near the starting structure.", "Formation energy: −1.018 eV per atom, from hcp Zr (space group P6_3/mmc) and trigonal Se (space group P3_121).", "Magnetism: no moments survive from a start with parallel spins.", "Band gap (revPBE): 0.68 eV, indirect, from Γ to a point near k = (0.48, 0.01, 0.48). The least direct gap is 0.76 eV, at the zone-boundary point k = (0, 0, 0.5). Here k is in the reciprocal axes of the conventional cell."], "on_the_method": {"caveats": ["Its layers, chains or molecules are all but unbound in this functional, so its volume probably depends on where the relaxation stopped."]}}, "run_times": {"this_calculation": ["revPBE single point, 2 runs (8 atoms): 28 s (192 k-points) and 36 s (48 k-points, spin-polarised) on 4 vCPUs (Intel Xeon).", "revPBE relaxation, 2 runs (8 atoms): 33 s (72 k-points, 10 steps) and 6.3 min (96 k-points, 23 steps) on 4 vCPUs.", "revPBE relaxation (8 atoms, 140 k-points, 5 steps): 15 s on 16 vCPUs (AMD EPYC).", "revPBE single point with band energies, 6 runs (8 atoms, 100 k-points): from 15 s (bands at 25 k-points) to 91 s (bands at 158 k-points) on 4 vCPUs (Intel Xeon), summing to 2.9 min.", "Together these used 47 vCPU-minutes."]}}